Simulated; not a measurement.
{"formula": "ZnIn6Sn", "space_group": "C2/m", "property": "optical response and colour of a metal", "method": {"name": "r²SCAN", "program": "dft", "known_error": "In our tests on 21 metals, its reflectance near 633 nm missed the measured one by 4 percentage points in the median, but by 19 to 28 in copper, TiN and AuAl₂, and in an earlier test by 38 in VN."}, "notes": ["The spectrum is that of independent particles, without local fields or spin–orbit coupling. The free electrons' damping isn't calculated, but taken as 0.1 eV. The transitions between bands are smeared by 0.1 eV, and their lifetimes, which would smooth peaks and dips, are left out.", "A reflectance is a flat surface's at normal incidence, and the colour is that of its mirror reflection in daylight. They and ε are means over polarisations. The film is free-standing and has that mean ε, and the sunlight is AM1.5G. The sphere is far smaller than the wavelength, and a value for a range is a mean over photon energy.", "The lowest plasmon is taken as the first energy at which ε₁ rises through zero with an ε₂ under 2, or under 5 if that zero is sharp. The strongest peak of energy loss can lie far higher. Over 8 eV ε₁ often grazes zero, so the plasmon can be many eV wide, and another zero could have counted. Its energy hasn't been tested against measurement.", "The remaining notes are on the crystal's structure and ground state.", "r²SCAN puts grey tin, the reference for Sn, about 0.1 eV per atom too far below white tin, the metal (against the real difference in Mehl et al., arXiv:2010.07168). So a metal's formation energy can be about 0.1 eV too high for each Sn atom, as our fit to measured intermetallics also finds, with a wide scatter. That changes its energy above the hull only where elemental Sn is a competing phase."], "values": {"unscreened_plasma_energy_of_free_electrons_eV": 8.53, "least_unscreened_plasma_energy_over_polarisations_eV": 8.3, "polarisation_of_plasmon_and_onset": "none, as they are those of the mean ε", "lowest_plasmon_eV": 11.38, "interband_onset_eV": null, "reflectance_percent": {"450 nm": 90, "550 nm": 89, "633 nm": 88, "650 nm": 88}, "permittivity_at_633_nm": {"ε1": -43, "ε2": 20}, "interband_ε2": {"0.5 eV": 182, "0.75 eV": 73, "1 eV": 45, "1.25 eV": 44, "1.5 eV": 43, "2 eV": 18, "3 eV": 4.5, "5 eV": 1.0}, "plasmonic_quality_−ε1/ε2_at_633_nm": 2.1, "colour_CIELAB": {"L*": 96, "a*": 0, "b*": 0, "C*": 1}, "sunlight_absorbed_by_an_opaque_piece_percent": 11, "daylight_through_a_10_nm_film_percent": 13, "width_of_hyperbolic_range_eV": 0.0, "absorption_of_a_small_sphere_in_water_um2_per_um3": {"400 to 700 nm": 3.7, "700 to 1350 nm": 1.3}, "mean_interband_ε2_from_800_to_2500_nm": 66}, "structure": {"cell": {"a": 7.216, "b": 10.721, "c": 6.095, "beta": 120.19}, "sites": [["Zn", "2a", 0, 0, 0], ["In", "4i", 0.4809, 0, 0.2352], ["In", "8j", 0.2328, 0.2384, 0.2441], ["Sn", "2c", 0, 0, 0.5]], "relaxed_in": "r²SCAN", "starting_structure": "a calculated one from the Alexandria database"}, "ground_state": {"method": "r²SCAN", "program": "dft", "energy_above_hull_meV_per_atom": 92, "magnetic_order": "none"}, "notes_on_the_results": {"notes": ["The free electrons' plasma energy is 8.53 eV (8.8 along b, 8.5 perpendicular to the bc plane and 8.3 along c). With the transitions between bands, the lowest plasmon lies at 11.38 eV, where the mean ε₁ rises through zero and ε₂, with the free electrons' part, is 0.17.", "The mean ε₂ of the transitions between bands is already over 1 at 0.3 eV, the lowest energy that is looked at, so no onset is given. A clear window, in which it stays under 1 just above the plasmon, is looked for only where the plasmon lies under 5 eV.", "The absorption of a small sphere of it in water has no strong, clear peak between 0.5 and 5 eV, but rises to 82 μm² per μm³ by 5 eV. The sphere's plasmon needs ε₁ near −3.5 and a small ε₂."]}, "run_times": {"this_property": ["r²SCAN single point with independent-particle optics (8 atoms, 288 k-points, 111 bands, k·p interpolation between the k-points): 3.2 min on 4 vCPUs (AMD EPYC)."]}}